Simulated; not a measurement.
{"formula": "Y2TiAl3", "space_group": "R-3m", "property": "altermagnetism and spin splitting", "method": {"name": "r²SCAN", "program": "dft", "known_error": "Its classing of a given order agreed with a second analysis for all 137 antiferromagnets in our tests, so it is as sure as the calculated order and structure."}, "notes": ["In the calculated order, spins are opposed in all of the Ti–Ti pairs at 5.58 Å and in none at 5.67 Å. The real crystal's pattern can be another."], "caution": "The crystal's structure or ground state is in some doubt; see the notes after the results.", "values": {"is_altermagnet": false, "largest_spin_moment_within_a_sphere_μB": 0.69}, "structure": {"cell": {"a": 5.674, "c": 13.544}, "sites": [["Y", "6c", 0, 0, 0.372], ["Ti", "3a", 0, 0, 0], ["Al", "9d", 0.5, 0, 0.5]], "relaxed_in": "r²SCAN", "starting_structure": "a calculated one from the Alexandria database"}, "ground_state": {"method": "r²SCAN", "program": "dft", "energy_above_hull_meV_per_atom": 0, "magnetic_order": "antiferromagnetic"}, "notes_on_the_results": {"notes": ["It isn't an altermagnet, since a translation takes one spin's atoms to the other's, which makes the two spins' bands the same at every k-point. None of the orders that were searched is one.", "The remaining notes are on the crystal's structure and ground state.", "Only some starts reach its moments, and DFT often gives such a metal moments that the real one lacks, so this one's may not be real."]}}